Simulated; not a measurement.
{"fragment": "CN", "formula": "CN", "face": "Pt(111)", "about": "Part of a network of reactions for the thermal atomic layer deposition of Pt on itself. The slab was cut from the crystal at rev-vdW-DF2's lattice (a = 3.954 Å), and is 6.8 Å thick, with its lowest 50% of atoms held. In rev-vdW-DF2's tests of this slab with Cl, CO and an adatom, a finer k-mesh than the energies' moved an energy of adsorption by up to 0.02 eV (1.5%), a wider cell (where the site was the same) by 0.03 eV (1.7%), and more held layers by 0.04 eV (2.7%), where the percentages are of those energies' mean size.", "method": "Plane-wave PAW DFT. rev-vdW-DF2 made the structures and vibrations, from starts that learned potentials proposed, and r²SCAN+rVV10, optB88-vdW and RPBE are single points on those structures. optB88-vdW is close kin to rev-vdW-DF2, so their agreement shows little, and RPBE has no dispersion, so it binds large fragments too weakly. A star marks what is adsorbed. Each fragment is alone in its cell on a clean face, where a film that grows is crowded and rough. Energies are electronic, with no zero-point energy unless they say so. The slab is Pt76, with its lowest 38 atoms held, in a cell of 1.29 nm² by 22.5 Å, with a dipole correction. Its k-mesh is 2×2 shifted for structures and 3×3 shifted for energies, which are extrapolated from a Gaussian smearing of 0.2 eV. Each energy had a search for lower electronic states. rev-vdW-DF2's also tested for a magnet, and the other methods have spin only where it found one. Free molecules and solids were relaxed in rev-vdW-DF2 too, in cells and meshes of their own, and each method has one cutoff for them and the slab. Atoms count as bonded within 1.22 times the sum of their covalent radii plus 0.1 Å, and hollows of different stacking aren't told apart. Wavenumbers are with the slab held still, so by the reduced mass the stretch of a bond to one of its atoms is too low, by up to about half where that atom is much the lighter.", "search": "The learned potential PET-MAD relaxed 40 starts, which were made by docking it at random sites. It then tried 16 changes to the lowest. Another learned potential relaxed 48 more starts. DFT relaxed 5 of the proposed structures.", "known_errors": ["Against 9 binding energies of H, O and small molecules on Ru, Rh and Ir, derived from measurements, the mean absolute error was 0.33 eV (29% of the mean size) in rev-vdW-DF2, 0.49 (43%) in r²SCAN+rVV10, 0.33 (29%) in optB88-vdW and 0.29 (25%) in RPBE. In rev-vdW-DF2, all of them were too strong. RPBE's error is mostly that of NH₃ and two alkanes, which it binds too weakly or not at all. In rev-vdW-DF2, 7 differences between them of over 0.2 eV (0.61 on average) were 25% off, and 100% had the right sign. So rev-vdW-DF2 missed our pass mark (0.2 eV and 25%, with differences under 50% off and 85% right in sign). Trends between faces are barely tested. No measured case had a halogen, a precursor or a large ligand, or was on Mo or a compound.", "A random 75 early fragments were searched again, about three times as hard and from another seed. In rev-vdW-DF2 that found a state over 0.1 eV lower (3% of a mean formation energy) in 6 of them, by at most 0.8 eV. The larger ones among them had had about 50 to 65 starts on PET-MAD, where later ones have 112."], "formation_energy_eV": {"reaction": "CH4(g) + NH3(g) → CN* + 3.5 H2(g)", "rev-vdW-DF2": 2.64, "r²SCAN+rVV10": 2.73, "optB88-vdW": 2.63, "RPBE": 3.27, "range": "0.64 eV, 23% of their mean size (0.10 eV without RPBE)", "signs": "agree"}, "in_rev-vdW-DF2": {"bonded": "C to 3 Pt; N to 1 Pt", "bonds_to_the_slab_Å": {"C1–Pt(s)": [2.05, 2.07, 2.24], "N2–Pt(s)": [2.27]}, "own_bonds_Å": {"C1–N2": 1.22}, "bader_charge_e": -0.43, "bader_charges_e": {"C1": 0.56, "N2": -0.99}, "work_function_eV": {"clean": 5.95, "with_it": 6.16}, "d_band_centre_of_the_bonded_atoms_when_clean_eV": -2.18, "largest_move_of_a_slab_atom_Å": 0.23, "wavenumbers_cm-1": "151 199 271 296 360 1688", "poses_and_their_eV_above_it_on_the_structures_mesh": [["C to 3 Pt; N to 1 Pt", 0.0], ["C to 3 Pt", 0.04], ["C to 1 Pt", 0.13]], "structure_Å": "C1 0.00 0.00 1.25; N2 -0.52 0.73 2.09; Pt(s) 1.68 0.20 0.06; Pt(s) -0.66 -1.54 0.06; Pt(s) -1.11 1.52 0.04"}, "run_times": ["a search for a fragment's poses with the learned potential PET-MAD (78 atoms): 201 s on 16 vCPUs (Intel Xeon).", "relaxations with a learned potential, and not DFT (78 atoms): 3 s on one shared H100.", "rev-vdW-DF2 relaxation of a slab, 6 runs (76 to 78 atoms): 85 to 536 s each on 16 vCPUs (AMD EPYC, Intel Xeon).", "rev-vdW-DF2 single point on a slab, with a search for lower electronic states, 4 runs (76 to 78 atoms): 46 to 782 s each on 16 vCPUs (AMD EPYC, Intel Xeon).", "r²SCAN+rVV10 single point on a slab, with a search for lower electronic states, 2 runs (76 to 78 atoms): 208 to 654 s each on 16 vCPUs (AMD EPYC, Intel Xeon).", "optB88-vdW single point on a slab, with a search for lower electronic states, 2 runs (76 to 78 atoms): 71 to 117 s each on 16 vCPUs (AMD EPYC, Intel Xeon).", "RPBE single point on a slab, with a search for lower electronic states, 2 runs (76 to 78 atoms): 78 to 172 s each on 16 vCPUs (AMD EPYC, Intel Xeon).", "rev-vdW-DF2 force constants of an adsorbate by finite differences in the DFT code (78 atoms): 359 s on 16 vCPUs (AMD EPYC)."]}